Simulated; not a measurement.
{"formula": "Mg8Au2In", "space_group": "C2/m", "property": "relaxed structure and formation energy", "method": {"name": "r²SCAN", "program": "our DFT code", "known_error": "On alloys and other crystals with few anions or none in our tests, it missed measured formation enthalpies by 0.05 eV per atom and volumes by 1.5% on average. Its competing phases and elements may have used any of our builds. Put on one zero, their energies agreed within 0.13 meV per atom in nine of ten, but about one magnetic run in fifty ended in another state."}, "notes": ["A learned potential took the relaxation's first steps, and DFT finished it. No distortion of lower symmetry was looked for, except any that an order of spins or orbitals brings, so the crystal may be unstable against one.", "The values with spin–orbit coupling rest on a further run, with no atom moved. All the others leave it out. In our tests on six compounds, our DFT code and VASP differed by 0.01 eV per atom on average in the coupling's effect on the formation energy.", "The hull is built from a list of measured and predicted phases of these elements, in the same method. Most of those were relaxed by a learned potential and then loosely by DFT, which in a few left the potential's cell as it was.", "In our tests the cohesive energies of 22 transition metals missed by 0.4 eV per atom on average, and a compound carries its elements' errors in proportion.", "The states at the Fermi level are averaged over about 0.1 eV.", "A label such as Mg1 counts that element's sites, in the structure's order.", "The formation energy is relative to hcp Mg, fcc Au and tetragonal In.", "Our list of phases has no other structure of this formula, so none was compared."], "values": {"formation_energy_eV_per_atom": -0.282, "energy_above_hull_meV_per_atom": 69, "cohesive_energy_eV_per_atom": 2.37, "band_gap_eV": 0.0, "states_at_fermi_level_per_eV_per_atom": 0.39, "unenhanced_sommerfeld_coefficient_mJ_per_K2_per_mol_of_atoms": 0.93, "density_g_per_cm3": 4.85, "volume_Å3_per_atom": 21.88, "magnetic_order": "none", "formation_energy_with_spin_orbit_eV_per_atom": -0.296, "band_gap_with_spin_orbit_eV": 0.0, "states_at_fermi_level_with_spin_orbit_per_eV_per_atom": 0.38, "dimensions_of_bonding": 3, "is_polar": false, "nearest_neighbours_Å": {"Mg–Au": 2.65, "Mg–In": 3.01}, "neighbours": {"Mg1": "2 Au at 2.65 Å (142° apart), 1 In at 3.01 Å and 8 Mg at 3.18 to 3.54 Å", "Mg2": "2 Au at 2.77 Å, 1 In at 3.02 Å and 10 Mg at 3.04 to 3.59 Å", "Mg3": "2 Au at 2.71 and 2.77 Å (105° apart), 8 Mg at 3.06 to 3.41 Å and 2 In at 3.31 and 3.34 Å", "Au": "8 Mg (2 at 2.65, 2 at 2.71 and 4 at 2.77 Å) [square antiprism]", "In": "12 Mg at 3.01 to 3.34 Å [cuboctahedron]"}, "lowest_mixture_of_other_formulas": [{"formula": "Mg3Au", "space_group": "P6_3cm", "share_of_atoms": 0.727, "formation_energy_eV_per_atom": -0.434, "structure_is_from": "the Materials Project"}, {"formula": "Mg2In", "space_group": "P-62m", "share_of_atoms": 0.273, "formation_energy_eV_per_atom": -0.13, "structure_is_from": "the Materials Project"}], "energy_above_that_mixture_meV_per_atom": 69}, "structure": {"cell": {"a": 8.091, "b": 12.392, "c": 5.001, "beta": 106.25}, "sites": [["Mg", "4g", 0, 0.2425, 0], ["Mg", "4i", 0.3883, 0, 0.2003], ["Mg", "8j", 0.1969, 0.1265, 0.5858], ["Au", "4h", 0, 0.3126, 0.5], ["In", "2a", 0, 0, 0]], "relaxed_in": "r²SCAN", "before_relaxation": {"source": "a calculated one from the Alexandria database", "space_group": "C2/m", "cell": {"a": 8.048, "b": 12.619, "c": 5.051, "beta": 107.04}, "sites": [["Mg", "4g", 0, 0.2388, 0], ["Mg", "4i", 0.3916, 0, 0.2006], ["Mg", "8j", 0.1993, 0.1241, 0.593], ["Au", "4h", 0, 0.3101, 0.5], ["In", "2a", 0, 0, 0]]}}, "notes_on_the_results": {"notes": ["No moments survive from a start with parallel spins."]}, "run_times": {"relaxation_and_ground_state": ["The learned potential PET-MAD, first guess at the structure, which DFT may not use (11 atoms): 12 s on 4 vCPUs (AMD EPYC).", "Our DFT code, r²SCAN single point, 2 runs (11 atoms): 23 s (45 k-points, spin-polarised) and 30 s (160 k-points, light settings) on 4 vCPUs (Intel Xeon).", "Our DFT code, r²SCAN single point, 2 runs (11 atoms): 11 s (360 k-points) and 12 s (160 k-points, spin-polarised, light settings) on 16 vCPUs (Intel Xeon).", "Our DFT code, r²SCAN relaxation, 2 runs (11 atoms): 9 s (360 k-points, 4 steps) and 16 s (175 k-points, 5 steps) on 16 vCPUs.", "Our DFT code, r²SCAN single point with band energies (11 atoms, 200 k-points, bands at 285 k-points): 9 s on 16 vCPUs (AMD EPYC).", "Our DFT code, r²SCAN single point with density of states (11 atoms, 80 k-points, 640-point k-mesh for the density of states): 10 s on 16 vCPUs (Intel Xeon).", "Our DFT code, r²SCAN+SOC single point with density of states (11 atoms, 80 k-points, 640-point k-mesh for the density of states): 48 s on 16 vCPUs (Intel Xeon).", "Together these used 35 vCPU-minutes."]}}